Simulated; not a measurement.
{"formula": "SrAl2Ge2", "space_group": "P-3m1", "property": "electric field gradients and quadrupole couplings", "method": {"name": "r²SCAN", "program": "dft", "known_error": "In our tests on 74 crystals, 83 quadrupole couplings of various elements lay typically 10% from the measured ones, and within 25% four times in five, though small ones can be far off."}, "notes": ["The gradients are for atoms at rest. Vzz is the tensor's principal value of largest size. A coupling is the size of eQVzz/h, for the isotope's tabulated quadrupole moment Q (Stone, IAEA, INDC(NDS)-0833, 2021)."], "caution": "Some of these results are doubtful; see the notes after them.", "values": {"sites": {"Sr": {"Vzz_1e21_V_per_m2": -1.2, "asymmetry": 0.0, "isotope": "87Sr", "quadrupole_coupling_size_MHz": 8.82, "highest_NQR_line_MHz": 1.47}, "Al": {"Vzz_1e21_V_per_m2": 0.16, "asymmetry": 0.0, "Vzz_axis": "along c (towards a neighbouring Ge)", "isotope": "27Al", "quadrupole_coupling_size_MHz": 0.571, "highest_NQR_line_MHz": 0.171}, "Ge": {"Vzz_1e21_V_per_m2": -0.44, "asymmetry": 0.0, "isotope": "73Ge", "quadrupole_coupling_size_MHz": 2.1, "highest_NQR_line_MHz": 0.35}}}, "structure": {"cell": {"a": 4.226, "c": 7.47}, "sites": [["Sr", "1a", 0, 0, 0], ["Al", "2d", "1/3", "2/3", 0.3763], ["Ge", "2d", "1/3", "2/3", 0.7266]], "relaxed_in": "r²SCAN", "starting_structure": "a calculated one from the Materials Project"}, "ground_state": {"method": "r²SCAN", "program": "dft", "energy_above_hull_meV_per_atom": 0, "magnetic_order": "none"}, "notes_on_the_results": {"notes": ["By Löwdin's projections, Al's p orbital along the axis of Vzz holds 0.62 electrons, and the two across it 0.61 each on average. These counts move charge from anions to cations, so they compare only between sites with like neighbours, and to about 0.03 electron. So small an imbalance says little about the gradient.", "At Sr and Ge, a coarser mesh of k-points may change the gradient by up to a quarter, or by 0.04 × 10²¹ V/m² where it is small.", "The remaining notes are on the crystal's structure and ground state.", "Learned potentials relaxed some other structures of this formula and put them higher, and DFT didn't calculate them, so one may still be lower.", "The ground state's bands, in r²SCAN, touch or overlap only slightly, and that functional can close a real gap."]}, "run_times": {"this_property": ["r²SCAN single point with electric field gradients (5 atoms, 3,993 k-points): 9 s on 16 vCPUs (AMD EPYC).", "r²SCAN single point with electric field gradients (5 atoms, 1,944 k-points): 18 s on 4 vCPUs (Intel Xeon).", "r²SCAN single point (5 atoms, 972 k-points): 14 s on 4 vCPUs (Intel Xeon).", "Together these used 4.5 vCPU-minutes."]}}